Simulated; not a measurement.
{"formula": "CaAg4Au4", "space_group": "I4/mmm", "property": "orbital make-up of the electronic states", "method": {"name": "r²SCAN, with Löwdin's projections of the states", "program": "our DFT code", "known_error": "In our tests on 61 crystals, our DFT code and VASP agreed within 0.05 eV on a centre and 1 point on a share nine times in ten, but another choice of orbitals often changes a share by 10 to 60% of itself, and typically moves a centre by 0.1 eV, or by 0.3 for an early metal's d and 0.7 for a metal's p."}, "notes": ["Our DFT code projects the states on free atoms' orbitals, made orthogonal by Löwdin's method, and our own script averages over energy, so counts and shares are approximate.", "A shell's centre is the mean energy of the middle 80% of its filled states, over all its element's atoms, and its marks are the means around their 10% and 90% points. Its count includes its share of the bonds, so a formally empty shell has one too.", "Energies are from the Fermi level, and states are counted down to −12 eV. A shell may have gaps between its marks, so its centre is a mean and needn't be a level. Weight in a distant band can pull a mark far out, and the centre too.", "Densities of states are of both spins, and are converged to about 5%, except beside narrow peaks and in dips. Those at the Fermi level are averaged over about 0.1 eV, so beside a steep edge they take in its tail.", "The empty d shell of Ca is projected on for the shares, and not for the counts.", "The d shell of Ca is wide enough to take in part of the neighbours' states, so its weight at the Fermi level can be too high.", "These states are calculated without spin–orbit coupling, which would split Au 5d."], "caution": "Some of these results are doubtful; see the notes after them.", "structure": {"cell": {"a": 8.831, "c": 4.245}, "sites": [["Ca", "2a", 0, 0, 0], ["Ag", "8i", 0.3392, 0, 0], ["Au", "8h", 0.33, 0.33, 0]], "relaxed_in": "r²SCAN", "starting_structure": "a calculated one from the Alexandria database"}, "values": {"filled_shells": {"Ag 4d": {"electrons_per_atom": 9.9, "centre_eV": -4.8, "lower_mark_eV": -6.2, "upper_mark_eV": -3.3}, "Au 5d": {"electrons_per_atom": 9.8, "centre_eV": -4.43, "lower_mark_eV": -6.0, "upper_mark_eV": -3.0}}, "states_at_the_fermi_level_per_eV_per_atom": 0.31, "mean_states_per_eV_per_atom_in_ranges_from_the_fermi_level": {"−1.5 to 0 eV": 0.25, "−0.3 to 0 eV": 0.32, "0 to 0.3 eV": 0.3, "0 to 1.5 eV": 0.31}, "shares_at_the_fermi_level_percent": {"Ca 3d": 11, "Au 5d": 9, "Ag 4d": 6, "the rest": 74}, "states_at_the_fermi_level_per_eV_per_atom_of_its_element": {"Ca 3d": 0.3, "Ag 4d": 0.045, "Au 5d": 0.064}}, "ground_state": {"method": "r²SCAN", "program": "our DFT code", "energy_above_hull_meV_per_atom": 74, "magnetic_order": "none"}, "notes_on_the_results": {"notes": ["Within 1.5 eV of the Fermi level the density of states, per eV and atom and averaged over about 0.1 eV, is highest (0.37) at the upper end of that range. Within 1.5 eV of the Fermi level it is lowest (0.20) at the lower end of that range.", "The rest of the states lies in shells that aren't named, such as most elements' outer s, or in no orbital, as between the atoms. At the Fermi level it is so large that the named shells are a poor description. Most metals' empty p shells aren't projected on, so their neighbours' counts and shares take in part of that weight."]}, "run_times": {"this_property": ["Our DFT code, r²SCAN single point with density of states, 2 runs (9 atoms, 9×9×9 k-mesh, 17×17×17 k-mesh for the density of states): 18 to 19 s each on 16 vCPUs (AMD EPYC).", "Of these, the runs added for the analysis of the shells (methods run: r²SCAN) used 4.8 vCPU-minutes.", "Of these, the runs added for the analysis of the Fermi level (methods run: r²SCAN) used 5.1 vCPU-minutes.", "A calculation may also rest on runs that weren't added for it."]}}